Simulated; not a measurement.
{"material": "amorphous SiO₂/largely crystalline HfO₂ with an oxide layer of 75% Sr and 25% Ta", "family": "dipole layers between amorphous silica and largely crystalline hafnia", "design": {"dopant": "Sr", "codopant": "Ta", "share": 25}, "added_cations_1e14_per_cm2": {"Sr": 5.44, "Ta": 1.81}, "method": "Learned potentials made this structure. NEP89 quenched the two films, and PET-MAD relaxed them, and then, with every mass set to 25 u, melted the middle of the stack at 5000 K, held it at 3200 K for 4.5 ps, cooled it to 1400 K in 9 ps and then to 100 K, and relaxed it. r²SCAN at 500 eV (PAW, Γ point, dipole correction) then relaxed it for up to 12 steps, towards 0.12 eV/Å. Atoms tagged 0 stayed where the potentials put them, and those tagged 2 moved as one body. The undoped stacks' and crystalline oxides' values were calculated beforehand in the DFT code, with the same PAW files. A threshold shift is the vacuum step of a blank, which is the same stack with a layer of HfO₂, less this stack's.", "check_against_measurements": "This method missed its check: for six elements, differences between mean shifts were 0.32 V off, where 0.25 was allowed and predicting no change gives 0.44. That supports a large change's direction, and not its size. The other quantities are unchecked. Measured with Sr alone, in other stacks: the most negative of five caps of unknown dose (Kirsch et al., Applied Physics Letters, 2008), whose shifts were 0.25 to 0.6 V in size (Sivasubramani et al., VLSI Symposium 2007).", "limits": "There is no silicon channel, gate metal or fixed charge, and the layer was put at the interface by hand. The potentials have no explicit long-range electrostatics. PET-MAD's energies favour large dipoles more than r²SCAN's do, so it probably exaggerates differences between layers. The slab's free faces can set its gap. The melt's height is fixed by an assumed volume for each oxide, which the added thickness mostly repeats.", "note": "This is one small glass. Its step scatters from glass to glass by 0.6 to 1.2 V, depending on the layer, so only the mean of many is a prediction. A state's shares are as the DFT code divides it among the atoms, and another division would give other shares.", "zero_of_the_shifts": "The blank only adds HfO₂ to HfO₂, which should shift nothing, yet its vacuum step lies 0.26 ± 0.05 V from that of the stack with no layer, for an unknown cause. So the zero of these shifts is unsure by about that much, and those from the blank were mostly more negative than the measured ones.", "threshold_shift_of_all_cells_V": {"mean": -0.908, "standard_error": 0.078, "cells": 128, "mean_from_the_stack_with_no_layer": -0.643}, "r2SCAN": {"vacuum_step_hafnia_less_silica_eV": 1.095, "slab_gap_eV": 2.858, "highest_filled_state_shares": {"Si": 0.0, "O": 0.95, "Hf": 0.05, "Sr": 0.0, "Ta": 0.0}, "lowest_empty_state_shares": {"Si": 0.31, "O": 0.64, "Hf": 0.0, "Sr": 0.05, "Ta": 0.0}, "threshold_shift_V": -3.237, "largest_force_left_eV_per_angstrom": 0.111, "dopants": {"Sr": {"effective_coordination_number": 5.3, "oxygen_bond_angstrom": 2.553, "share_of_its_oxygens_on_Si": 0.43, "share_of_its_oxygens_on_Hf": 0.68}, "Ta": {"effective_coordination_number": 4.68, "oxygen_bond_angstrom": 1.94, "share_of_its_oxygens_on_Si": 0.36, "share_of_its_oxygens_on_Hf": 0.55}}, "Si_O_Si_bridges": 39, "oxygens_on_one_Si": 17, "O_O_bonds": 0}, "structure_from_the_learned_potentials": {"cell_angstrom": [10.5, 10.5, 29.0], "elements": "Si Si O O O Si O Si Si O O Si O O Si O O O O O O Si O O Si Si Si Si O O O Si O O O O Si O Si O O O O O Si O O O Si O O Si O Si O O Si O O O Si O Si O O O O O Si O Si O Hf O Hf O O O O O O O O O Hf Hf Hf Hf O O O O O O O Hf Hf Hf O O O O O Hf Hf O O O O Hf O Hf O O O Hf O Hf Hf O Hf O O Hf O O O O Hf Hf Hf O Hf O O O O O Hf O Hf O O O O O O O O Sr O O O Sr Sr Sr Sr Ta O Ta O Sr O", "tags": "1101001110111000010010110100001001100010000000110111110001011111001110111111111111212121212221121122212222212222121221221212122121211121211112221111111111111111111", "positions_angstrom": [[0.402, 8.041, 11.341], [5.758, 7.547, 9.349], [6.332, 1.3, 5.004], [5.14, 4.002, 12.412], [5.314, 8.679, 8.212], [4.929, 1.329, 5.858], [3.152, 2.726, 9.89], [8.528, 4.938, 9.968], [3.288, 0.36, 13.633], [9.841, 3.925, 6.731], [7.719, 5.233, 11.222], [8.411, 1.981, 13.929], [1.046, 3.69, 11.213], [1.359, 10.039, 5.251], [8.41, 9.022, 7.198], [3.289, 8.158, 5.431], [5.456, 6.79, 6.227], [10.052, 5.315, 9.752], [3.045, 9.826, 7.444], [9.927, 9.384, 6.769], [4.524, 6.616, 9.83], [8.284, 3.799, 7.193], [4.053, 1.75, 13.261], [1.324, 0.95, 10.297], [10.483, 0.13, 5.896], [9.072, 9.736, 12.834], [7.74, 1.018, 5.778], [6.879, 6.454, 6.922], [4.402, 2.863, 5.938], [0.426, 1.409, 6.766], [2.782, 10.337, 12.155], [3.821, 6.833, 6.21], [3.861, 0.31, 5.168], [1.642, 5.675, 15.481], [9.355, 5.916, 15.201], [8.003, 7.577, 6.593], [0.567, 2.962, 7.157], [3.082, 6.84, 7.688], [1.605, 2.55, 9.993], [7.867, 2.301, 6.765], [8.279, 9.181, 8.79], [9.19, 0.723, 5.025], [6.716, 6.516, 8.541], [3.444, 5.372, 5.584], [4.472, 10.071, 8.217], [1.948, 3.514, 6.583], [8.094, 1.891, 15.564], [3.856, 10.328, 9.759], [2.856, 9.693, 5.813], [0.032, 8.964, 12.617], [9.402, 3.269, 13.977], [3.464, 5.812, 8.865], [6.688, 8.154, 10.541], [0.167, 5.933, 16.174], [8.104, 3.951, 8.785], [0.556, 2.949, 8.775], [3.469, 4.04, 6.533], [2.358, 9.601, 17.005], [7.447, 10.14, 6.56], [8.055, 8.797, 13.592], [5.062, 2.012, 17.253], [6.905, 4.242, 14.53], [0.912, 5.236, 10.65], [1.552, 8.809, 10.452], [3.98, 4.497, 8.038], [5.157, 0.792, 7.391], [2.155, 5.497, 9.697], [6.936, 1.872, 13.239], [2.374, 10.236, 10.616], [7.414, 4.981, 6.497], [8.202, 8.803, 10.332], [9.454, 7.792, 10.588], [7.887, 6.486, 19.889], [0.648, 9.328, 19.058], [6.427, 9.221, 18.825], [4.119, 6.058, 17.277], [1.979, 2.729, 16.259], [6.251, 7.833, 20.329], [8.434, 10.047, 11.314], [3.96, 4.21, 14.954], [7.417, 7.432, 18.168], [8.748, 2.942, 17.868], [2.425, 9.513, 23.987], [5.302, 1.872, 15.684], [2.423, 2.829, 22.462], [2.993, 4.464, 16.763], [5.922, 8.078, 22.467], [0.512, 7.32, 19.3], [4.173, 6.675, 21.981], [5.7, 2.631, 20.403], [9.425, 9.509, 23.992], [7.673, 9.197, 22.175], [2.422, 1.453, 23.934], [9.366, 7.901, 20.347], [4.422, 3.398, 17.871], [4.175, 0.164, 23.559], [6.009, 6.628, 16.922], [7.562, 2.79, 19.604], [2.424, 6.703, 23.937], [0.674, 9.196, 22.172], [0.676, 6.676, 21.981], [10.374, 0.432, 16.376], [0.673, 3.946, 22.169], [5.923, 2.83, 22.462], [7.674, 0.162, 23.56], [2.421, 4.262, 23.988], [7.672, 6.677, 21.981], [1.874, 4.813, 18.49], [4.172, 1.426, 21.978], [7.674, 5.413, 23.561], [0.676, 1.425, 21.976], [9.424, 2.829, 22.461], [9.552, 2.838, 20.328], [5.925, 4.258, 23.991], [7.377, 9.878, 17.096], [4.173, 5.413, 23.563], [7.675, 1.425, 21.977], [8.444, 4.035, 15.95], [0.674, 5.412, 23.56], [9.424, 6.7, 23.935], [0.334, 0.564, 19.94], [4.174, 3.947, 22.174], [2.512, 7.649, 19.864], [9.424, 8.079, 22.466], [4.904, 8.502, 17.777], [4.177, 9.199, 22.17], [9.424, 1.449, 23.93], [9.8, 5.548, 19.422], [2.425, 8.079, 22.465], [8.623, 0.858, 17.305], [0.674, 0.164, 23.558], [0.841, 1.722, 18.405], [3.187, 9.306, 18.863], [2.6, 2.961, 20.379], [5.923, 9.507, 23.996], [5.872, 7.369, 15.164], [9.424, 4.26, 23.989], [8.812, 0.518, 19.282], [3.97, 1.639, 19.881], [9.322, 0.691, 13.478], [0.149, 3.807, 18.783], [5.925, 1.447, 23.929], [7.674, 3.947, 22.172], [5.921, 6.698, 23.937], [4.093, 9.662, 14.282], [7.092, 5.006, 16.918], [0.861, 6.488, 11.704], [10.332, 4.446, 16.845], [6.46, 1.7, 18.088], [3.936, 5.261, 19.902], [0.349, 7.09, 17.294], [2.443, 0.242, 20.086], [3.804, 1.026, 17.78], [3.259, 7.794, 15.52], [5.11, 2.171, 11.01], [6.347, 9.946, 14.907], [1.442, 3.317, 13.912], [5.362, 3.268, 14.058], [7.081, 4.7, 19.619], [1.658, 0.854, 16.574], [4.919, 10.208, 19.709], [7.495, 6.39, 13.485], [2.015, 0.731, 14.625]]}, "structure_after_r2SCAN": {"cell_angstrom": [10.5, 10.5, 29.0], "elements": "Si Si O O O Si O Si Si O O Si O O Si O O O O O O Si O O Si Si Si Si O O O Si O O O O Si O Si O O O O O Si O O O Si O O Si O Si O O Si O O O Si O Si O O O O O Si O Si O Hf O Hf O O O O O O O O O Hf Hf Hf Hf O O O O O O O Hf Hf Hf O O O O O Hf Hf O O O O Hf O Hf O O O Hf O Hf Hf O Hf O O Hf O O O O Hf Hf Hf O Hf O O O O O Hf O Hf O O O O O O O O Sr O O O Sr Sr Sr Sr Ta O Ta O Sr O", "tags": "1101001110111000010010110100001001100010000000110111110001011111001110111111111111212121212221121122212222212222121221221212122121211121211112221111111111111111111", "positions_angstrom": [[0.412, 8.024, 11.325], [5.763, 7.547, 9.354], [6.332, 1.3, 5.004], [5.143, 3.938, 12.439], [5.314, 8.679, 8.212], [4.929, 1.329, 5.858], [3.172, 2.694, 9.854], [8.544, 4.87, 10.019], [3.319, 0.283, 13.65], [9.841, 3.925, 6.731], [7.713, 5.2, 11.249], [8.445, 1.943, 13.954], [1.088, 3.664, 11.205], [1.359, 10.039, 5.251], [8.41, 9.022, 7.198], [3.289, 8.158, 5.431], [5.456, 6.79, 6.227], [10.057, 5.265, 9.791], [3.045, 9.826, 7.444], [9.927, 9.384, 6.769], [4.522, 6.619, 9.826], [8.284, 3.799, 7.193], [4.157, 1.625, 13.259], [1.327, 0.934, 10.271], [10.483, 0.13, 5.896], [9.086, 9.725, 12.825], [7.74, 1.018, 5.778], [6.879, 6.454, 6.922], [4.402, 2.863, 5.938], [0.426, 1.409, 6.766], [2.759, 10.334, 12.156], [3.821, 6.833, 6.21], [3.861, 0.31, 5.168], [1.667, 5.589, 15.504], [9.388, 5.846, 15.26], [8.003, 7.577, 6.593], [0.567, 2.962, 7.157], [3.082, 6.84, 7.688], [1.624, 2.533, 9.985], [7.867, 2.301, 6.765], [8.279, 9.181, 8.79], [9.19, 0.723, 5.025], [6.716, 6.516, 8.541], [3.444, 5.372, 5.584], [4.472, 10.071, 8.217], [1.948, 3.514, 6.583], [8.146, 1.806, 15.582], [3.854, 10.309, 9.751], [2.856, 9.693, 5.813], [0.038, 8.938, 12.596], [9.418, 3.241, 14.004], [3.463, 5.812, 8.87], [6.695, 8.162, 10.532], [0.207, 5.848, 16.225], [8.104, 3.951, 8.785], [0.556, 2.949, 8.775], [3.469, 4.04, 6.533], [2.442, 9.546, 17.053], [7.447, 10.14, 6.56], [8.047, 8.782, 13.546], [5.126, 1.96, 17.284], [6.9, 4.173, 14.6], [0.934, 5.21, 10.667], [1.559, 8.791, 10.43], [3.98, 4.497, 8.038], [5.157, 0.792, 7.391], [2.144, 5.494, 9.676], [6.983, 1.83, 13.241], [2.372, 10.223, 10.622], [7.414, 4.981, 6.497], [8.22, 8.786, 10.335], [9.473, 7.769, 10.553], [7.957, 6.384, 19.941], [0.74, 9.175, 19.114], [6.511, 9.121, 18.887], [4.153, 6.002, 17.229], [1.995, 2.651, 16.34], [6.324, 7.707, 20.378], [8.474, 10.04, 11.289], [3.916, 4.084, 14.941], [7.484, 7.354, 18.218], [8.823, 2.841, 17.907], [2.51, 9.344, 24.044], [5.336, 1.797, 15.704], [2.508, 2.66, 22.519], [3.037, 4.389, 16.811], [6.008, 7.909, 22.524], [0.597, 7.168, 19.366], [4.258, 6.506, 22.038], [5.782, 2.492, 20.451], [9.51, 9.34, 24.049], [7.758, 9.028, 22.232], [2.508, 1.284, 23.991], [9.452, 7.755, 20.403], [4.507, 3.375, 17.842], [4.26, -0.005, 23.616], [6.053, 6.591, 16.97], [7.628, 2.701, 19.656], [2.509, 6.535, 23.994], [0.759, 9.028, 22.228], [0.762, 6.507, 22.037], [10.42, 0.332, 16.354], [0.758, 3.778, 22.226], [6.009, 2.661, 22.519], [7.76, -0.006, 23.617], [2.506, 4.093, 24.045], [7.757, 6.508, 22.038], [1.936, 4.722, 18.533], [4.258, 1.257, 22.035], [7.759, 5.244, 23.617], [0.761, 1.256, 22.033], [9.509, 2.66, 22.518], [9.635, 2.688, 20.366], [6.01, 4.089, 24.048], [7.396, 9.816, 17.126], [4.258, 5.244, 23.62], [7.76, 1.256, 22.034], [8.472, 3.957, 16.034], [0.76, 5.244, 23.616], [9.509, 6.531, 23.992], [0.414, 0.407, 20.003], [4.259, 3.778, 22.231], [2.603, 7.502, 19.909], [9.509, 7.91, 22.523], [4.979, 8.398, 17.828], [4.262, 9.03, 22.227], [9.509, 1.28, 23.987], [9.865, 5.41, 19.457], [2.51, 7.911, 22.522], [8.683, 0.76, 17.343], [0.76, -0.005, 23.615], [0.894, 1.559, 18.44], [3.25, 9.165, 18.922], [2.678, 2.816, 20.416], [6.008, 9.338, 24.053], [5.941, 7.322, 15.208], [9.51, 4.091, 24.046], [8.885, 0.364, 19.292], [4.056, 1.484, 19.958], [9.372, 0.672, 13.461], [0.218, 3.689, 18.834], [6.01, 1.278, 23.986], [7.76, 3.778, 22.229], [6.006, 6.53, 23.994], [4.109, 9.537, 14.23], [7.14, 4.961, 16.974], [0.88, 6.477, 11.698], [10.374, 4.365, 16.895], [6.538, 1.675, 18.096], [4.048, 5.105, 19.964], [0.412, 6.995, 17.345], [2.511, 0.106, 20.135], [3.891, 0.979, 17.837], [3.271, 7.719, 15.558], [5.139, 2.127, 11.057], [6.352, 9.905, 14.943], [1.45, 3.244, 14.024], [5.373, 3.198, 14.094], [7.14, 4.599, 19.675], [1.685, 0.776, 16.648], [4.983, 10.076, 19.754], [7.554, 6.341, 13.598], [2.092, 0.695, 14.661]]}, "run_times": ["melt and quench of 2 cells with the learned potential PET-MAD, 64 runs (163 atoms): 2,571 to 5,003 s each on 4 vCPUs (AMD EPYC, Intel Xeon).", "r²SCAN relaxation, 128 runs (163 atoms): 130 to 856 s each on 16 vCPUs (AMD EPYC, Intel Xeon).", "HSE06 single point, 4 runs (163 atoms): 419 to 709 s each on 16 vCPUs (AMD EPYC, Intel Xeon)."]}